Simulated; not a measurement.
{"formula": "Sc2MnCuGa4", "space_group": "Amm2", "property": "magnetic moments under pressure", "method": {"name": "r²SCAN, from cells of slightly less and more volume with the shape and atoms relaxed, at 0 K", "program": "dft", "known_error": "In our tests of r²SCAN on three strongly magnetic metals, the net moment's fall with pressure was within 12% of the measured one in two of them, but three times too small in YFe₂, and in 29 crystals whose d ln m/d ln V was 1 or more, another meta-GGA found no magnetic order in half, and typically differed by a factor of two in the rest."}, "notes": ["The remaining notes are on the crystal's structure and ground state.", "r²SCAN can give a metal moments that are too large, or that the real one lacks, and can choose the wrong order."], "values": {"log_moment_slope_with_log_volume": 0.91, "hydrostatic_bulk_modulus_GPa": 94.7}, "structure": {"cell": {"a": 6.338, "b": 4.159, "c": 9.937}, "sites": [["Sc", "2a", 0, 0, 0], ["Sc", "2b", 0.5, 0, 0.1565], ["Mn", "2a", 0, 0, 0.2833], ["Cu", "2b", 0.5, 0, 0.87], ["Ga", "4c", 0.2037, 0, 0.7022], ["Ga", "4c", 0.3035, 0, 0.4476]], "relaxed_in": "r²SCAN", "starting_structure": "a calculated one from the Open Quantum Materials Database"}, "ground_state": {"method": "r²SCAN", "program": "dft", "energy_above_hull_meV_per_atom": 47, "magnetic_order": "antiferromagnetic"}, "notes_on_the_results": {"notes": ["With 2% less and more volume (steps of 0.02 in ln V), and the shape and atoms relaxed, in the same magnetic order, the pressure changes by +1.98 and −1.81 GPa, which is a bulk modulus of 94.7 GPa. Each 1% of volume changes a by 0.30%, b by 0.28% and c by 0.41%.", "The integral of the spin density's size, which is 0.54 μB per atom, changes by −1.84% when squeezed and by +1.78% when stretched, so d ln m/d ln V is 0.91."]}, "run_times": {"this_property": ["r²SCAN relaxation in a fixed cell, 6 runs (16 atoms, 384 k-points, spin-polarised): from 55 s (1 step) to 2.4 min (4 steps) on 16 vCPUs, summing to 9.8 min."]}}